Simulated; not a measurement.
{"formula": "NiRhCuZn", "space_group": "F-43m", "property": "vacancy", "of": {"defect": "Ni vacancy", "charge": 0}, "method": {"name": "r²SCAN supercell, relaxed in a fixed cell", "program": "dft", "known_error": "In 25 pure metals the vacancy's energy was 0.3 eV from the measured one on average and up to 1.1 eV off; no alloy or metallic compound was checked, and of magnetic compounds only two oxides, whose O vacancies were 0.3 and 0.9 eV too high."}, "notes": ["It is in a ferromagnetic supercell of 64 atoms that repeats every 10.1 Å.", "The remaining notes are on the crystal's structure and ground state.", "r²SCAN can give a metal moments that are too large, or that the real one lacks, and can choose the wrong order."], "caution": "Some of these results are doubtful; see the notes after them.", "structure": {"cell": {"a": 5.808}, "sites": [["Ni", "4a", 0, 0, 0], ["Rh", "4b", 0.5, 0.5, 0.5], ["Cu", "4c", 0.25, 0.25, 0.25], ["Zn", "4d", 0.75, 0.75, 0.75]], "relaxed_in": "r²SCAN", "starting_structure": "a calculated one from the Alexandria database"}, "values": {"formation_energy_with_its_atom_put_in_its_element_eV": 0.88, "the_same_with_no_atom_moved_eV": 1.04, "element_as": "ferromagnetic fcc Ni (space group Fm-3m)", "change_of_net_moment_muB": -0.4}, "ground_state": {"method": "r²SCAN", "program": "dft", "energy_above_hull_meV_per_atom": 102, "magnetic_order": "ferromagnetic"}, "notes_on_the_results": {"notes": ["Relaxing moves the nearest atoms: 4 Cu by 0.06 Å inwards; 4 Zn by 0.11 Å inwards; 6 Rh by 0.07 Å outwards.", "A learned potential (PET-OMat) gave DFT its first guess, and found no other low minimum by pushing the atoms around this vacancy.", "The crystal lies above a mixture that has elemental Ni, so Ni's chemical potential in it may be above the element's, which would raise the energy by as much."]}, "run_times": {"this_property": ["The learned potential PET-OMat, relaxations of a supercell with a vacancy (63 atoms, 1 defect position): 43 s on 16 vCPUs (AMD EPYC).", "r²SCAN relaxation in a fixed cell, 2 runs (3×3×3 k-mesh, spin-polarised, 4 steps): 88 s (63 atoms) and 1.7 min (64 atoms) on 16 vCPUs (Intel Xeon).", "r²SCAN single point, 2 runs (4 atoms, spin-polarised): 12 s (432 k-points) and 32 s (3,456 k-points) on 4 vCPUs (Intel Xeon).", "r²SCAN single point, 2 runs (63 atoms, spin-polarised): 61 s (3×3×3 k-mesh) and 4.0 min (6×6×6 k-mesh) on 16 vCPUs (Intel Xeon).", "Together these used 2.4 vCPU-hours.", "Its runs, timed or not, include those on the perfect crystal, but not any shared ones behind its element's energy."]}}